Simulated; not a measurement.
{"film": "amorphous Ga–Zn oxide (Ga:Zn = 1:1)", "defect": "one added O", "series": "Added O atoms in amorphous Ga–Zn oxide (Ga:Zn = 1:1), from site to site", "method": "Plane-wave PAW DFT in our DFT code, at the one k-point (¼, ¼, ¼) and at the film's own fixed lattice. r²SCAN found the structures, with the middle of a smooth cutoff at 330 eV in the searches and then at 540 eV. HSE06, DD-PBE0 and HISS are single points at those structures, at 510 eV. DD-PBE0 has 1/ε∞ = 0.306 of exact exchange, by the film's calculated ε∞, and HISS is a double range-separated hybrid. An even number of electrons was relaxed without spin, and then tested for a lower magnetic state in r²SCAN, but in the hybrids only at a peroxide's saddles with a narrow gap. \"HSE06, relaxed\" is no single point, but has each structure converged again in HSE06. At each charge DFT relaxed starting structures about the site. Where a first round of those gave a form of the wanted sort, with an even number of electrons, a learned potential proposed more. The lowest form of that sort was taken, which needn't be the lowest in the cell. Where hops were searched, it then settled, step by step, into any lower minimum that it reaches with its charge kept, either over less than 0.2 eV or, if that minimum is no hop away, by a way no higher than its lowest hop. The film wasn't annealed about it. At −2 the added O is an oxide ion like the rest, and is taken to be the one that is left over when all O are matched to the perfect film's sites by the least movement. At 0 two O are bonded, as a peroxide. The first starts lay within about 3.5 Å of the chosen O, and were followed wherever they relaxed to. The charge −1, which has one hole within 4.2 Å of the added O, was searched from their forms. A single hole counts as trapped if two atoms have at least 0.45 of its spin in r²SCAN, by Hirshfeld's moments. r²SCAN tends to spread a hole, and to distort the film too little about it. It may find none where a hybrid would, and the hybrids' single points may bind one too weakly. That, or a missed form, would make the correlation energy U too low. So a hole was also relaxed in HSE06 directly, with the metals pushed back from one O near the defect, and the spin set there. It began from r²SCAN's lowest minimum, or from the form with no hole, and r²SCAN's starts may include its result. In \"HSE06, relaxed\", levels and comparisons between sites take the lower of the two forms, unless that hole went over 4.2 Å away. Where it's over 0.1 eV the lower, those comparisons leave out the other methods' values that involve this charge, as a film's means always do. They leave out those values in every method where HSE06's hole didn't stay at the defect, and r²SCAN's lies over 0.2 eV above one that spread or went elsewhere. A formation energy has the Fermi level at the same method's conduction edge, counts O from ½O₂ at rest, and has Kumagai and Oba's correction for a charge's images. A level (q/q′) is the Fermi level at which those charges' lowest forms tie. Unless they say otherwise, levels are counted from the same method's conduction edge in the perfect cell, with its atoms at rest, so a positive one is in the band. The valence edge is that cell's highest filled level, and a level under it means that the holes would rather be in the band. Two charges' forms may lie at different places, and what is calculated from both then includes the energy of that move. The edges are from a 2×2×2 mesh through Γ. Electrons that spread over more than a quarter of the atoms are the band's, and give no value. Atoms' charges and spins, lengths and harmonic wavenumbers are r²SCAN's, the last with all but the defect's own atoms held. A free energy adds the ideal gases, those atoms' modes and an O₂'s spin states, less the chosen O's three modes for each O of the film that those atoms include or replace, and no other change in the film's vibrations or edges. To see whether the glass itself had relaxed, each of r²SCAN's forms was undone and relaxed, which can miss a gain. A form one hop away wasn't, and may include one. It's the end of a hop that was recorded, and others may end lower. In, Ga and Zn count as bonded to O, F or N within 2.65, 2.35 and 2.5 Å, and to Cl within 0.35 more. Two anions are bonded within 2.1 Å, or 2.3 with Cl. A metal's count of O leaves out an added O₂. Its bond to O is broken or made if it passes that length by 0.15 Å on both sides. Coordinates are in Å from the middle of the defect's anions, or from the O that has most of a lone hole, as are a form's distances to the chosen site and to other forms. The film's change leaves out any atom that is added or taken out, with its bonds.", "film's_making": "The film is modelled by 8 cubic, periodic and stoichiometric cells of 162 atoms, with no surface and no hydrogen of their own. A learned potential cooled each from a melt, at 10 K/ps from 1,900 to 700 K, at no pressure. r²SCAN relaxed the cells to zero pressure, though a cube keeps a shear stress of about 1 GPa, and aged them: it put a vacancy (neutral, and +2) or a proton at each O, or a hydride beside each metal atom, relaxed, undid that and relaxed again, and kept any form that was over 0.04 eV lower with no O–O or metal–metal bond. A wider search can still find lower ones. A sputtered or ALD film isn't made so, and its structure may differ.", "known_errors": "At 30 sites of ten such defects in three compositions, r²SCAN's search was repeated with up to twice the starts and other random shakes. Of their 55 forms, 51 kept their energy within 0.05 eV. The other four differed by 0.3 to 0.5 eV (20 to 35% of r²SCAN's mean gap), two each way, so a search can miss a lower form. In cells four times as large, relaxed again in r²SCAN at the lower cutoff and with no new search, 55 formation energies moved by 0.13 eV, and 39 levels by 0.12 (root mean squares; both about 9% of that gap). Those of charged added O, of two holes and of two trapped electrons moved by up to 0.5. At the same structures, 16 r²SCAN levels differed in VASP by 0.04 eV, and 47 formation energies by 0.08 (root mean squares; 3 and 6% of that gap). From each method's conduction edge, 27 two-electron levels of added O, and of N, F or Cl in an O's place, lay on average 0.60 eV higher in r²SCAN than in the RPA with G₀W₀'s edge, and 0.42 higher in HSE06 (20 and 14% of G₀W₀'s gap). DD-PBE0's and HISS's differed from the RPA's by 2 and 4% of it (root mean squares).", "lab_check": "No energy or level of this defect in an amorphous film was compared with a measurement, so those and their trends with composition are unchecked. We found no sound measured energy of a peroxide of In, Ga or Zn. In crystals, the enthalpies of making Li₂O₂, SrO₂ and BaO₂ from their metals' oxides and O₂ were compared with measured ones, at 298 K and with r²SCAN's harmonic modes. HSE06's were too high by 0.29 eV for each added O (a root mean square; 49% of their size), which misses our bar of 0.2 eV, DD-PBE0's by 49%, HISS's by 41% and r²SCAN's by 27%. HSE06's changes between metals were off by 17% of the measured changes, within our bar of 50%. HSE06's gap of amorphous InGaZnO₄ is 21% under measured ones, and DD-PBE0's and HISS's are 8 to 9% over.", "cell": {"atoms": "Ga36 Zn36 O90", "side_Å": 12.61, "film's_density_g/cm³": 5.17}, "site": "cell 1, site 138, an O that was chosen at random, apart from its cell's others", "cell's_gap_eV": {"r²SCAN": 1.7, "HSE06": 2.92, "DD-PBE0": 4.19, "HISS": 3.87, "HSE06, relaxed": 2.95}, "calculated_static_permittivity_in_the_correction": 10.8, "charges": [{"charge": "0", "starting_structures": "45", "it_is": "a peroxide ion", "bonds": ["O–O at 1.481 Å"], "its_anions": [{"atom": "O", "its_metals_(and_how_many_O_each_has)": "Ga at 1.91 Å (4 O), Zn at 2.00 Å (5 O)", "Bader_charge_e": -0.7}, {"atom": "O", "its_metals_(and_how_many_O_each_has)": "Ga at 1.89 Å (4 O), Zn at 2.32 Å (4 O)", "Bader_charge_e": -0.73}], "from_the_chosen_site_Å": 3.31, "film's_change": {"furthest_move": "O by 0.48 Å", "bonds_broken": "1 Ga–O"}, "atoms_within_3.5_Å_xyz": "O 0.22 -0.47 0.52; O -0.22 0.47 -0.52; Ga -1.27 -0.69 -1.58; Ga -0.30 0.32 2.19; Zn 2.19 -0.40 0.20; O -1.64 1.33 1.57; Zn -1.88 2.05 -0.18; O 2.34 1.53 0.05; Ga 1.01 2.47 -0.82; O -2.23 -1.70 -0.37; O -0.01 -1.25 -2.85; O 2.44 -1.29 -1.67; O -0.71 2.81 -1.58; Zn -2.02 -2.12 1.58; Ga 1.63 -0.29 -2.98; O 1.23 1.47 -2.84; O -0.97 -1.22 3.06; O 1.13 0.67 3.21; O 2.52 -1.68 1.73", "its_own_atoms'_wavenumbers_cm⁻¹": [887, 534, 518, 378, 319, 239], "formation_energy_eV": {"r²SCAN": 0.76, "HSE06": 0.94, "DD-PBE0": 0.92, "HISS": 0.88, "HSE06, relaxed": 0.92}, "to_add_for_a_free_energy_eV": {"against": "0.2 bar of O₂"}}, {"charge": "−1", "starting_structures": "10, of which 8 spread the hole over many atoms", "its_anions": [{"atom": "O", "its_metals_(and_how_many_O_each_has)": "Ga at 1.91 Å (4 O), Ga at 1.97 Å (5 O), Zn at 2.04 Å (4 O)", "Bader_charge_e": -1.07, "spin": 0.39}], "atoms_with_at_least_0.1_of_the_hole's_spin": [{"atom": "O", "its_metals_(and_how_many_O_each_has)": "Ga at 1.87 Å (4 O), Zn at 1.97 Å (4 O), Ga at 2.02 Å (5 O)", "Bader_charge_e": -1.07, "spin": 0.42, "is_the_defect's_own_atom": false}, {"atom": "O", "its_metals_(and_how_many_O_each_has)": "Ga at 1.91 Å (4 O), Ga at 1.97 Å (5 O), Zn at 2.04 Å (4 O)", "Bader_charge_e": -1.07, "spin": 0.39, "from_the_first_Å": 2.21, "is_the_defect's_own_atom": true}], "from_the_chosen_site_Å": 3.48, "film's_change": {"furthest_move": "Ga by 0.95 Å", "move_over_0.5_Å": "1 Ga, 2 Zn and 2 O", "bonds_broken": "1 Ga–O and 1 Zn–O", "bonds_made": "1 Zn–O"}, "atoms_within_3.5_Å_xyz": "O 0.00 0.00 0.00; Ga -0.58 1.50 -1.02; Ga -0.15 -1.67 -1.04; Zn -1.54 0.27 1.32; O 1.76 -1.06 -0.81; O -2.25 1.22 -0.28; O -1.88 -1.77 -0.51; O 0.19 2.77 0.05; Ga 2.75 -0.30 0.58; O -0.09 -1.04 -2.80; Zn 1.75 -0.19 -2.58; O 2.46 1.24 1.58; O -0.11 1.78 -2.76; Zn 2.11 2.57 0.08; O -1.04 1.63 2.75; O 2.39 1.55 -1.83; O 2.43 -1.71 1.73; O -2.29 -1.08 2.39", "formation_energy_eV": {"r²SCAN": -0.13, "HSE06": 0.04, "DD-PBE0": -0.47, "HISS": -0.34, "HSE06, relaxed": 0.0}, "of_which_the_images'_correction_in_r²SCAN_eV": 0.11, "the_hole_as_it_relaxed_in_HSE06_directly,_with_that_method's_lengths_and_spins": {"its_anions": [{"atom": "O", "its_metals_(and_how_many_O_each_has)": "Ga at 1.90 Å (4 O), Ga at 1.95 Å (5 O), Zn at 2.10 Å (4 O)", "spin": 0.4}], "atoms_with_at_least_0.1_of_the_hole's_spin": [{"atom": "O", "its_metals_(and_how_many_O_each_has)": "Ga at 1.87 Å (4 O), Zn at 1.98 Å (4 O), Ga at 2.05 Å (5 O)", "spin": 0.49, "is_the_defect's_own_atom": false}, {"atom": "O", "its_metals_(and_how_many_O_each_has)": "Ga at 1.90 Å (4 O), Ga at 1.95 Å (5 O), Zn at 2.10 Å (4 O)", "spin": 0.4, "from_the_first_Å": 2.13, "is_the_defect's_own_atom": true}], "from_the_chosen_site_Å": 3.52, "from_the_other_charges'_forms_Å": {"0": 3.0, "−2": 0.3}, "film's_change": {"furthest_move": "Ga by 0.97 Å", "move_over_0.5_Å": "1 Ga, 2 Zn and 2 O", "bonds_broken": "1 Ga–O and 1 Zn–O", "bonds_made": "1 Zn–O"}, "formation_energy_eV": {"HSE06, relaxed": 0.0}}}, {"charge": "−2", "starting_structures": "39", "it_is": "an oxide ion", "its_anions": [{"atom": "O", "its_metals_(and_how_many_O_each_has)": "Ga at 1.91 Å (4 O), Ga at 2.02 Å (5 O), Zn at 2.03 Å (5 O), Ga at 2.20 Å (5 O)", "Bader_charge_e": -1.32}], "from_the_chosen_site_Å": 3.48, "film's_change": {"furthest_move": "O by 1.17 Å", "move_over_0.5_Å": "2 O, 1 Ga and 2 Zn", "bonds_broken": "1 Ga–O and 1 Zn–O", "bonds_made": "1 Zn–O"}, "atoms_within_3.5_Å_xyz": "O 0.00 0.00 0.00; Ga -0.76 1.41 -1.05; Ga -0.21 -1.69 -1.09; Zn -1.67 0.06 1.15; Ga 2.15 -0.31 0.34; O 1.73 -1.43 -1.12; O -1.92 -1.78 -0.41; O -2.46 1.10 -0.39; O -0.06 2.78 -0.04; O 2.21 1.21 1.49; O -0.35 -1.03 -2.85; O 2.06 -1.70 1.60; Zn 1.54 -0.28 -2.70; O 2.12 1.47 -1.89; Zn 1.87 2.60 0.05; O -0.37 1.77 -2.81; O -1.30 1.57 2.66", "its_own_atoms'_wavenumbers_cm⁻¹": [542, 434, 407], "formation_energy_eV": {"r²SCAN": -1.75, "HSE06": -2.02, "DD-PBE0": -3.07, "HISS": -2.86, "HSE06, relaxed": -2.05}, "of_which_the_images'_correction_in_r²SCAN_eV": 0.46, "to_add_for_a_free_energy_eV": {"against": "0.2 bar of O₂", "100 °C": 0.4}}], "between_the_charges'_forms_in_r²SCAN_Å": {"0 and −1": 2.9, "0 and −2": 2.9, "−1 and −2": 0.3}, "levels_from_the_conduction_edge_eV": {"(0/−2)": {"r²SCAN": -1.25, "HSE06": -1.48, "DD-PBE0": -1.99, "HISS": -1.87, "HSE06, relaxed": -1.49}, "(0/−1)": {"r²SCAN": -0.89, "HSE06": -0.9, "DD-PBE0": -1.38, "HISS": -1.23, "HSE06, relaxed": -0.92}, "(−1/−2)": {"r²SCAN": -1.62, "HSE06": -2.06, "DD-PBE0": -2.61, "HISS": -2.52, "HSE06, relaxed": -2.05}}, "those_levels_over_the_valence_edge_eV": {"(0/−2)": {"r²SCAN": 0.45, "HSE06": 1.44, "DD-PBE0": 2.19, "HISS": 1.99, "HSE06, relaxed": 1.46}, "(0/−1)": {"r²SCAN": 0.81, "HSE06": 2.02, "DD-PBE0": 2.8, "HISS": 2.64, "HSE06, relaxed": 2.03}, "(−1/−2)": {"r²SCAN": 0.08, "HSE06": 0.86, "DD-PBE0": 1.58, "HISS": 1.35, "HSE06, relaxed": 0.9}}, "correlation_energy_U,_the_second_electron's_level_less_the_first's_eV": {"r²SCAN": -0.73, "HSE06": -1.16, "DD-PBE0": -1.22, "HISS": -1.29, "HSE06, relaxed": -1.13}, "stablest_of_these_charges_at_the_conduction_edge,_before_any_hop": {"r²SCAN": "−2", "HSE06": "−2", "DD-PBE0": "−2", "HISS": "−2", "HSE06, relaxed": "−2"}, "those_methods_agree_on_it": true, "notes": ["At charge −1, r²SCAN's search also reached a form that is 0.24 eV lower, but isn't counted, as it spreads its hole over many atoms."], "note_on_the_runs": "A run of rough relaxations has up to four, with the time of all and the steps of the longest.", "run_times": ["rough r²SCAN relaxations of a search, in our DFT code, 38 runs (162 to 163 atoms): 52 to 2,900 s each on 4 vCPUs (AMD EPYC, Intel Xeon).", "relaxations with a learned potential, and not DFT, 2 runs (163 atoms): 3 to 6 s each on one shared H100.", "r²SCAN relaxation and single point, in our DFT code, 5 runs (162 to 163 atoms): 249 to 621 s each on 8 vCPUs (Intel Xeon).", "single points in HSE06, DD-PBE0, HISS, with the search for lower states, in our DFT code, 5 runs (162 to 163 atoms): 39 to 151 s each on one H100.", "HSE06 relaxation and single point, in our DFT code, 6 runs (162 to 163 atoms): 21 to 58 s each on one H100.", "r²SCAN force constants by finite differences, in our DFT code, 3 runs (162 to 163 atoms): 166 to 561 s each on 8 vCPUs (AMD EPYC, Intel Xeon).", "the molecule O₂ in each method, in our DFT code (2 atoms): 79 s on one H200.", "single points in r²SCAN, HSE06, DD-PBE0, HISS, with the search for lower states, in our DFT code (162 atoms): 133 s on one H100.", "single points in HSE06, with the search for lower states, in our DFT code (162 atoms): 36 s on one H100."]}